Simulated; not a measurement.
{"formula": "Mg14FeAlO16", "space_group": "Pmmm", "property": "altermagnetism and spin splitting", "method": {"name": "r²SCAN+U (U = 2.5 eV on Fe)", "program": "dft", "known_error": "Its classing of a given order agreed with a second analysis for all 137 antiferromagnets in our tests, so it is as sure as the calculated order and structure."}, "notes": ["The remaining notes are on the crystal's structure and ground state.", "In our tests on oxides, the gap in r²SCAN with a U missed measured ones by 0.5 eV on average, and was about as often too wide as too narrow.", "r²SCAN+U can choose the wrong magnetic order, or give one to a crystal that really has none."], "caution": "The crystal's structure or ground state is in some doubt; see the notes after the results.", "structure": {"cell": {"a": 4.194, "b": 8.402, "c": 8.45}, "sites": [["Mg", "1a", 0, 0, 0], ["Mg", "1c", 0, 0, 0.5], ["Mg", "2o", 0.5, 0.2514, 0], ["Mg", "2p", 0.5, 0.2504, 0.5], ["Mg", "2s", 0.5, 0, 0.2485], ["Mg", "2t", 0.5, 0.5, 0.2441], ["Mg", "4u", 0, 0.2525, 0.2453], ["Fe", "1e", 0, 0.5, 0], ["Al", "1g", 0, 0.5, 0.5], ["O", "1b", 0.5, 0, 0], ["O", "1d", 0.5, 0, 0.5], ["O", "1f", 0.5, 0.5, 0], ["O", "1h", 0.5, 0.5, 0.5], ["O", "2m", 0, 0.2378, 0], ["O", "2n", 0, 0.2631, 0.5], ["O", "2q", 0, 0, 0.2557], ["O", "2r", 0, 0.5, 0.2841], ["O", "4v", 0.5, 0.251, 0.2507]], "relaxed_in": "r²SCAN+U (U = 2.5 eV on Fe)", "starting_structure": "a calculated one from the Materials Project"}, "values": {"is_altermagnet": false, "largest_spin_moment_within_a_sphere_μB": 2.6}, "ground_state": {"method": "r²SCAN+U", "program": "dft", "energy_above_hull_meV_per_atom": 86, "magnetic_order": "antiferromagnetic"}, "notes_on_the_results": {"notes": ["In the calculated order, spins are opposed in all of the Fe–Fe pairs at 4.19 Å. The real crystal's pattern can be another.", "It isn't an altermagnet, since a translation takes one spin's atoms to the other's, which makes the two spins' bands the same at every k-point. None of the orders that were searched is one.", "The remaining notes are on the crystal's structure and ground state.", "The lowest calculated mixture of competing phases rests on the fitted energy of Fe, with which that metal's compounds are usually off by 0.1 eV for each of its atoms, and seldom by over 0.3. Alloys and other metal-rich compounds of Fe are left out in r²SCAN+U, and one of them might lower the mixture."]}}